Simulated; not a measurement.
{"formula": "InGa7N8", "space_group": "Cm", "property": "core-level shift in X-ray photoemission", "of": {"line": "Ga 2p", "reference": "gallium, in space group 64"}, "method": {"name": "r²SCAN without spin–orbit coupling, with a core electron taken out of one atom in a supercell of 64 atoms, and the valence electrons relaxed (ΔSCF). Our own script subtracts the reference crystal's result", "program": "VASP 6.6.1, with our DFT code and pydefect 0.10.1 for a charged supercell's images", "known_error": "In our tests on 31 lines of mostly covalent crystals with a gap and no oxygen or halogen, it missed the measured shifts by 0.3 eV on average, usually too high, and by about 0.9 in diamond, AlN and ZnS, while in ionic oxides most shifts were about 1 eV too high."}, "notes": ["The hole leaves the supercell charged. The screening part includes a correction of +0.40 eV for its periodic images, with the electrons' permittivity of 5.6 to 5.8 that our DFT code gives in r²SCAN.", "Counted from the valence band's top, as the known error's measurements of such crystals are too, a shift tells as much of that top as of the atom's charge. Counted from the Fermi level, as most spectra are, the line would lie higher by up to that top's real distance from the conduction band. The top is r²SCAN's, whose error differs between kinds of state, so a small shift between two crystals with unlike tops may be the functional's.", "The sites of Ga are numbered as the structure lists them, and a value without a site is the mean over its atoms.", "A positive shift is a higher binding energy than the reference's. The initial-state part is from the level's depth in the ground state, and the screening part is positive where the hole is screened less well than in the reference. Satellites, vibrations and surfaces are left out.", "The level's depth is from the crystal's own cell, and the screening part from two runs of the supercell with the same settings, with the hole and without. There the hole's atom is a species of its own, and the others may have softer PAW files.", "The reference was calculated at its measured structure.", "The remaining notes are on the crystal's structure and ground state.", "The gap in r²SCAN is typically 20 to 30% too narrow, by our tests."], "values": {"binding_energy_from_the_valence_band_top_eV": 1115.68, "binding_energy_shift_eV": -0.72, "initial_state_part_eV": -2.16, "screening_part_eV": 1.44, "binding_energy_from_the_valence_band_top_by_site_eV": {"Ga1": 1115.75, "Ga2": 1115.68, "Ga3": 1115.71, "Ga4": 1115.61, "Ga5": 1115.69}, "binding_energy_shift_by_site_eV": {"Ga1": -0.65, "Ga2": -0.72, "Ga3": -0.69, "Ga4": -0.79, "Ga5": -0.71}, "initial_state_part_by_site_eV": {"Ga1": -2.1, "Ga2": -2.16, "Ga3": -2.14, "Ga4": -2.23, "Ga5": -2.15}, "screening_part_by_site_eV": {"Ga1": 1.44, "Ga2": 1.44, "Ga3": 1.45, "Ga4": 1.44, "Ga5": 1.44}, "counted_from": "the valence band's top", "reference_counted_from": "the Fermi level"}, "structure": {"cell": {"a": 10.509, "b": 6.455, "c": 7.669, "beta": 133.15}, "sites": [["In", "2a", 0, 0, 0], ["Ga", "2a", 0.0865, 0, 0.6668], ["Ga", "2a", 0.501, 0, 0.0054], ["Ga", "2a", 0.578, 0, 0.6665], ["Ga", "4b", 0.2498, 0.2524, 0.5026], ["Ga", "4b", 0.3363, 0.2496, 0.1729], ["N", "2a", 0.2018, 0, 0.0009], ["N", "2a", 0.2747, 0, 0.6686], ["N", "2a", 0.69, 0, 0.0039], ["N", "2a", 0.7544, 0, 0.6489], ["N", "4b", 0.0246, 0.2636, 0.1807], ["N", "4b", 0.4376, 0.2522, 0.5038]], "relaxed_in": "r²SCAN", "starting_structure": "an ordered model of a disordered alloy, made by putting other elements into a structure from the Materials Project or the Crystallography Open Database and relaxing it with the learned potential PET-OMat"}, "ground_state": {"method": "r²SCAN", "program": "our DFT code", "energy_above_hull_meV_per_atom": 30, "magnetic_order": "none"}, "run_times": {"this_property": ["Our DFT code, r²SCAN DFPT permittivity and Born charges with their ground state (16 atoms, 100 k-points, further k-points of its own for the field's response): 80 s on 16 vCPUs (AMD EPYC).", "pydefect, image-charge correction: 1 s on 4 vCPUs (Intel Xeon).", "Its runs, timed or not, include those on its reference."]}}